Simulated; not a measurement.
{"property": "hyperfine couplings of a paramagnetic defect, as ESR and ENDOR would see them", "host": "wurtzite AlN", "formula": "AlN", "defect": "B on a site of Al next to a vacancy of N", "symbol": "B_Al–v_N", "charge": 0, "spin_S": "1/2", "method": "Every coupling is calculated by DFT, and not measured, in the plane-wave PAW program VASP 6.6.1 (a patched build), with the tensors as in Szász, Hornos, Marsman and Gali (Phys. Rev. B 88, 075202). Each is under its method's name: the screened hybrid HSE06; DD-PBE0, an unscreened hybrid with a share of 1/ε∞ = 0.236 of exact exchange (with ε∞ from r²SCAN in our DFT code); the meta-GGA r²SCAN; or the GGA PBEsol. With less exact exchange a trapped carrier tends to spread further. The cell has 160 sites, on r²SCAN's lattice from our DFT code, with the Γ point alone, a cutoff of 400 eV and the PAW files Al_GW, B and N. The starting structure and the spin came from an earlier search over sites, shapes and spins, in r²SCAN and HSE06 in our DFT code. HSE06 relaxed it at that spin, aiming at forces under 0.05 eV/Å. Each method was then made self-consistent at that one structure and spin, from HSE06's orbitals. To show the one k-point's error, which is probably smaller in the hybrids, PBEsol was also run on a 2×2×2 Monkhorst–Pack mesh. The contact term includes VASP's perturbative term for the core's polarisation at B and N, which VASP finds with a GGA's potential in every method. It leaves out the frozen core's polarisation at Al. The calculation is scalar-relativistic, with no spin–orbit coupling, and so has no g shift and no orbital term. It has no vibrations either. Nuclear spins, moments and abundances are from EasySpin's table, after Stone (IAEA INDC(NDS)-0658 and 0650).", "lab_check": "For nuclei other than transition-metal guests' own, the method passed its check against 73 measured couplings of 45 centres: HSE06's median error in a coupling's size was 7%, with 65 within 30%. DD-PBE0's was 7%, r²SCAN's 10% and PBEsol's 19%. HSE06's median error in 16 measured quadrupole couplings' sizes was 8%, and 58 of 71 centres had the point group of their source's model. Signs weren't checked, and many of the measured values were read from abstracts or from others' tables. Another 8 measured centres have no finished calculation.", "known_error": "In tests in HSE06 on a few centres, the largest coupling of the atom with the most spin changed by up to 7% in a cell twice as large (5 centres, in SiC, AlN, Si₃N₄ and HfO₂), by up to 3% with a higher cutoff and finer grids (9 centres), and by under 1% when relaxed further (10). In the first two of those tests, weaker couplings changed by up to 11% and 6%. All of those were at the Γ point. For five more centres in smaller cells of InGaZnO₄, In₂O₃ and ZnO, three of them at a mean-value point, the higher cutoff and finer grids changed none by over 4%. In narrower gaps the spin reaches further, and the errors are larger: for Se⁺ in Si, in PBEsol, 512 sites on a mesh changed the nearest Si's coupling by about 20%, and a weaker one by over a factor of two. Each PAW file was tested on a few small radicals or free ions, against all-electron X2C in PySCF in the same functional, with the coupling's operator by our own code. Each isotope below has VASP's error in a for the worst test with s-like spin, and for the worst with pure p or d spin, whose a comes from polarisation alone, where there was such a test. Those errors are percentages of the all-electron HSE06 value, and a positive one lies on the side away from zero. With p or d spin, much of r²SCAN's and PBEsol's difference from HSE06 in a is this error in the core's treatment, so b and the atoms' spins compare the functionals more fairly. The field gradients weren't tested in that way. Quadrupole couplings of B, Zn, Ga, Ge and In may be somewhat off. Searching 61 defects again, with three times the random moves, found a lower state at 7 of their 183 stable charges (4%).", "definitions": "Couplings are for H = S·A·I, with the state's whole spin S, and include the sign of the isotope's magnetic moment. The isotropic part a is the contact term. The axial part b is half of the dipolar principal value of largest size, so an axial tensor has a + 2b along its axis and a − b across it. At g = 2, 28.0 MHz splits a line by 1 mT. Vzz is the electric field gradient's principal value of largest size, and η is |Vxx − Vyy|/|Vzz|. In the methods other than HSE06, b and Vzz are from the principal values whose axes lie nearest to HSE06's. An atom's spin is the net spin, in electrons, of all the space that is nearer to it than to any other atom, so a vacancy's is shared among its neighbours. The parts by angular momentum are those within its PAW sphere, which misses much of a diffuse orbital and can take in some of a neighbour's. Places are in Å from the defect's middle. They and the axes are in the Cartesian frame of the primitive cell below. A small v is a vacancy.", "notes": ["The quadrupole coupling of Al may be somewhat too small, through its PAW file."], "structure_in_HSE06": {"in_words": "One B lies 0.31 Å from a 4-fold site of Al, with 3 N at 1.60 to 1.62 Å. A 4-fold site of N is empty, 2.20 Å from the B.", "atoms_as_element_x_y_z_spin": ["B 0.89 0.52 0.37 0.52", "N 0.75 0.43 1.96 0.05", "N 0.73 2.00 -0.27 0.03", "N 2.09 -0.38 -0.27 0.03", "Al -2.41 0.29 0.15 0.05", "Al -0.96 -2.25 0.15 0.05", "Al -0.96 -0.56 -2.22 0.05"]}, "spin_on_all_atoms_by_element": {"HSE06": {"Al": 0.27, "B": 0.52, "N": 0.21}, "DD-PBE0": {"Al": 0.27, "B": 0.52, "N": 0.21}, "r²SCAN": {"Al": 0.25, "B": 0.53, "N": 0.21}, "PBEsol": {"Al": 0.31, "B": 0.46, "N": 0.23}, "PBEsol on the mesh": {"Al": 0.31, "B": 0.46, "N": 0.23}}, "isotopes": {"¹¹B": {"I": "3/2", "γ/2π_MHz/T": 13.663, "Q_barn": 0.04059, "natural_abundance_percent": 80.1, "tests_on_radicals": {"with s-like spin": {"all_electron_a_in_HSE06_MHz": 375, "VASP's_error_percent": {"HSE06": 1, "r²SCAN": 2, "PBEsol": 4}}, "with pure p spin": {"all_electron_a_in_HSE06_MHz": -22.0, "VASP's_error_percent": {"HSE06": 99, "r²SCAN": -81, "PBEsol": 5}}, "VASP's_error_in_b_in_HSE06_percent": 2}}, "²⁷Al": {"I": "5/2", "γ/2π_MHz/T": 11.103, "Q_barn": 0.1466, "natural_abundance_percent": 100.0, "tests_on_radicals": {"with s-like spin": {"all_electron_a_in_HSE06_MHz": 640, "VASP's_error_percent": {"HSE06": -1, "r²SCAN": -5, "PBEsol": 0}}, "with pure p spin": {"all_electron_a_in_HSE06_MHz": -118, "VASP's_error_percent": {"HSE06": 4, "r²SCAN": 11, "PBEsol": -4}}, "VASP's_error_in_b_in_HSE06_percent": 0}}, "¹⁴N": {"I": "1", "γ/2π_MHz/T": 3.078, "Q_barn": 0.02044, "natural_abundance_percent": 99.632, "tests_on_radicals": {"with s-like spin": {"all_electron_a_in_HSE06_MHz": 127, "VASP's_error_percent": {"HSE06": 2, "r²SCAN": 13, "PBEsol": 5}}, "with pure p spin": {"all_electron_a_in_HSE06_MHz": 26.2, "VASP's_error_percent": {"HSE06": 6, "r²SCAN": 67, "PBEsol": 22}}, "VASP's_error_in_b_in_HSE06_percent": 3}}}, "about_the_shells": "No symmetry was imposed on the runs. The approximate point group has those of the crystal's operations that keep the nearby atoms within 0.07 Å (0.2 Å in a flexible network, if its bonds match), and the main spins and their couplings within 15%, in HSE06 or on a mesh if one was run. Spins and tensors are averaged over it, since the supercell and its k-point often have less symmetry than the defect. Where they split like nuclei by more than that, the group found is too low. A shell is the nuclei of one element that lie about as far from the defect's middle and whose principal values match within about 5% of the largest, by symmetry or by chance. Its values are their mean, and its place, neighbours and axis are those of one of them. Only the defect's own atoms, those with the most spin and the most strongly coupled are given, and none that lies nearly as close to the defect's image in the next cell. The values are for one frozen structure, whose spin can be gathered on fewer atoms than ESR finds. A real centre that hops or tunnels between like distortions shows their average, and one on another of the host's sites may differ.", "approximate_point_group": "Cs", "shells": [{"nucleus": "¹¹B", "count": 1, "role": "the defect's own and the one with the most spin in HSE06", "place_Å": "0.89 0.52 0.37", "neighbours": "3 N at 1.60 to 1.62 Å", "spin_on_each_atom": {"HSE06": 0.521, "DD-PBE0": 0.52, "r²SCAN": 0.533, "PBEsol": 0.457, "PBEsol on the mesh": 0.459}, "spin_in_its_sphere_in_HSE06": {"s": 0.048, "p": 0.226}, "isotropic_a_MHz": {"HSE06": 204, "DD-PBE0": 203, "r²SCAN": 249, "PBEsol": 169, "PBEsol on the mesh": 173}, "core's_part_of_a_in_HSE06_MHz": -39.1, "axial_b_MHz": {"HSE06": 30.6, "DD-PBE0": 30.6, "r²SCAN": 32.1, "PBEsol": 27.0, "PBEsol on the mesh": 27.0}, "principal_values_in_HSE06_MHz": [265, 174, 173], "axis_of_b_in_HSE06": "0.82 0.47 0.32", "quadrupole_coupling_eQVzz/h_MHz": {"HSE06": -0.14, "DD-PBE0": -0.14, "r²SCAN": -0.02, "PBEsol": -0.21, "PBEsol on the mesh": -0.22}}, {"nucleus": "²⁷Al", "count": 1, "place_Å": "-0.96 -0.56 -2.22", "from_the_nearest_atom_with_the_most_spin_Å": 3.36, "neighbours": "3 N at 1.89 to 1.90 Å", "spin_on_each_atom": {"HSE06": 0.054, "DD-PBE0": 0.054, "r²SCAN": 0.054, "PBEsol": 0.061, "PBEsol on the mesh": 0.054}, "spin_in_its_sphere_in_HSE06": {"s": 0.004, "p": 0.008, "d": 0.004}, "isotropic_a_MHz": {"PBEsol": 46.9, "PBEsol on the mesh": 34.4}, "axial_b_MHz": {"HSE06": 4.58, "DD-PBE0": 4.59, "r²SCAN": 5.16, "PBEsol": 4.86, "PBEsol on the mesh": 4.09}, "principal_values_in_HSE06_MHz": [44.1, 30.7, 30.1], "axis_of_b_in_HSE06": "-0.54 -0.31 0.78", "quadrupole_coupling_eQVzz/h_MHz": {"HSE06": 8.68, "DD-PBE0": 8.69, "r²SCAN": 8.21, "PBEsol": 8.46, "PBEsol on the mesh": 8.5}, "η_in_HSE06": 0.11}, {"nucleus": "²⁷Al", "count": 2, "place_Å": "2.24 3.05 0.24", "from_the_nearest_atom_with_the_most_spin_Å": 2.87, "neighbours": "4 N at 1.88 to 1.91 Å", "spin_on_each_atom": {"HSE06": 0.017, "DD-PBE0": 0.017, "r²SCAN": 0.017, "PBEsol": 0.018, "PBEsol on the mesh": 0.02}, "spin_in_its_sphere_in_HSE06": {"s": 0.004, "p": 0.004, "d": 0.003}, "isotropic_a_MHz": {"HSE06": 39.0, "DD-PBE0": 39.1, "r²SCAN": 41.3, "PBEsol": 40.0, "PBEsol on the mesh": 49.0}, "axial_b_MHz": {"HSE06": 2.08, "DD-PBE0": 2.08, "r²SCAN": 2.13, "PBEsol": 1.88, "PBEsol on the mesh": 2.03}, "principal_values_in_HSE06_MHz": [43.1, 36.9, 36.8], "axis_of_b_in_HSE06": "0.88 0.15 0.45", "quadrupole_coupling_eQVzz/h_MHz": {"HSE06": 1.75, "DD-PBE0": 1.75, "r²SCAN": 1.7, "PBEsol": 1.73, "PBEsol on the mesh": 1.74}, "η_in_HSE06": 0.57}, {"nucleus": "¹⁴N", "count": 1, "place_Å": "0.75 0.43 1.96", "from_the_nearest_atom_with_the_most_spin_Å": 1.6, "neighbours": "1 B at 1.60 Å and 3 Al at 1.90 to 1.94 Å", "spin_on_each_atom": {"HSE06": 0.045, "DD-PBE0": 0.045, "r²SCAN": 0.043, "PBEsol": 0.046, "PBEsol on the mesh": 0.044}, "spin_in_its_sphere_in_HSE06": {"s": 0.004, "p": 0.014}, "isotropic_a_MHz": {"HSE06": 14.1, "DD-PBE0": 14.1, "r²SCAN": 16.9, "PBEsol": 13.0, "PBEsol on the mesh": 12.2}, "core's_part_of_a_in_HSE06_MHz": -0.92, "axial_b_MHz": {"HSE06": 1.8, "DD-PBE0": 1.81, "r²SCAN": 1.84, "PBEsol": 1.7, "PBEsol on the mesh": 1.66}, "principal_values_in_HSE06_MHz": [17.7, 12.4, 12.3], "axis_of_b_in_HSE06": "0.74 0.43 0.52", "quadrupole_coupling_eQVzz/h_MHz": {"HSE06": 1.34, "DD-PBE0": 1.35, "r²SCAN": 1.37, "PBEsol": 1.29, "PBEsol on the mesh": 1.26}, "η_in_HSE06": 0.32}, {"nucleus": "²⁷Al", "count": 1, "place_Å": "-0.83 -0.49 2.62", "from_the_nearest_atom_with_the_most_spin_Å": 3.01, "neighbours": "4 N at 1.88 to 1.94 Å", "spin_on_each_atom": {"HSE06": 0.009, "DD-PBE0": 0.009, "r²SCAN": 0.007, "PBEsol": 0.011, "PBEsol on the mesh": 0.011}, "spin_in_its_sphere_in_HSE06": {"s": 0.002, "p": 0.002, "d": 0.001}, "isotropic_a_MHz": {"HSE06": 15.7, "DD-PBE0": 15.9, "r²SCAN": 16.8, "PBEsol": 17.3, "PBEsol on the mesh": 18.4}, "axial_b_MHz": {"HSE06": 0.9, "DD-PBE0": 0.91, "r²SCAN": 0.85, "PBEsol": 0.95, "PBEsol on the mesh": 0.96}, "principal_values_in_HSE06_MHz": [17.5, 15.3, 14.4], "axis_of_b_in_HSE06": "0.86 0.50 0.10", "quadrupole_coupling_eQVzz/h_MHz": {"HSE06": 3.09, "DD-PBE0": 3.1, "r²SCAN": 3.06, "PBEsol": 3.04, "PBEsol on the mesh": 3.0}, "η_in_HSE06": 0.58}, {"nucleus": "²⁷Al", "count": 2, "place_Å": "2.24 -0.50 2.69", "from_the_nearest_atom_with_the_most_spin_Å": 2.87, "neighbours": "4 N at 1.88 to 1.91 Å", "spin_on_each_atom": {"HSE06": 0.014, "DD-PBE0": 0.014, "r²SCAN": 0.014, "PBEsol": 0.016, "PBEsol on the mesh": 0.015}, "spin_in_its_sphere_in_HSE06": {"s": 0.002, "p": 0.004, "d": 0.002}, "isotropic_a_MHz": {"HSE06": 13.1, "DD-PBE0": 13.3, "r²SCAN": 14.4, "PBEsol": 14.4, "PBEsol on the mesh": 13.8}, "axial_b_MHz": {"HSE06": 1.68, "DD-PBE0": 1.69, "r²SCAN": 1.74, "PBEsol": 1.84, "PBEsol on the mesh": 1.74}, "principal_values_in_HSE06_MHz": [16.5, 11.9, 11.1], "axis_of_b_in_HSE06": "-0.52 0.86 0.00", "quadrupole_coupling_eQVzz/h_MHz": {"HSE06": 2.35, "DD-PBE0": 2.35, "r²SCAN": 2.33, "PBEsol": 2.28, "PBEsol on the mesh": 2.23}, "η_in_HSE06": 0.78}, {"nucleus": "¹⁴N", "count": 2, "place_Å": "2.09 -0.38 -0.27", "from_the_nearest_atom_with_the_most_spin_Å": 1.62, "neighbours": "1 B at 1.62 Å and 3 Al at 1.91 to 1.94 Å", "spin_on_each_atom": {"HSE06": 0.035, "DD-PBE0": 0.035, "r²SCAN": 0.033, "PBEsol": 0.034, "PBEsol on the mesh": 0.034}, "spin_in_its_sphere_in_HSE06": {"s": 0.003, "p": 0.011}, "isotropic_a_MHz": {"HSE06": 9.22, "DD-PBE0": 9.12, "r²SCAN": 11.8, "PBEsol": 7.4, "PBEsol on the mesh": 8.7}, "core's_part_of_a_in_HSE06_MHz": -0.84, "axial_b_MHz": {"HSE06": 1.68, "DD-PBE0": 1.69, "r²SCAN": 1.71, "PBEsol": 1.57, "PBEsol on the mesh": 1.5}, "principal_values_in_HSE06_MHz": [12.6, 7.6, 7.48], "axis_of_b_in_HSE06": "0.91 0.37 0.16", "quadrupole_coupling_eQVzz/h_MHz": {"HSE06": 1.41, "DD-PBE0": 1.42, "r²SCAN": 1.45, "PBEsol": 1.35, "PBEsol on the mesh": 1.34}, "η_in_HSE06": 0.25}, {"nucleus": "²⁷Al", "count": 2, "place_Å": "-0.96 -2.25 0.15", "from_the_nearest_atom_with_the_most_spin_Å": 3.34, "neighbours": "3 N at 1.90 to 1.92 Å", "spin_on_each_atom": {"HSE06": 0.05, "DD-PBE0": 0.05, "r²SCAN": 0.046, "PBEsol": 0.053, "PBEsol on the mesh": 0.054}, "spin_in_its_sphere_in_HSE06": {"p": 0.003, "d": 0.006}, "isotropic_a_MHz": {"PBEsol": 8.87, "PBEsol on the mesh": 14.2}, "axial_b_MHz": {"HSE06": 2.9, "DD-PBE0": 2.9, "r²SCAN": 3.14, "PBEsol": 2.61, "PBEsol on the mesh": 2.71}, "principal_values_in_HSE06_MHz": [10.5, 2.66, 0.91], "axis_of_b_in_HSE06": "0.73 -0.31 0.61", "quadrupole_coupling_eQVzz/h_MHz": {"HSE06": 5.82, "DD-PBE0": 5.85, "r²SCAN": 5.37, "PBEsol": 5.94, "PBEsol on the mesh": 5.75}, "η_in_HSE06": 0.75}], "agreement_between_methods": {"about": "Each is against HSE06. The overlap is 1 − Σ|s − s′|/Σ(|s| + |s′|) over all atoms, and is 1 where their spins are the same. The counts and the mean are over the shells above that have a principal value of 5 MHz or more in HSE06, and the mean is of the changes' sizes, in the principal value whose axis lies nearest to that of HSE06's largest. DD-PBE0 has nearly HSE06's share of exact exchange in this host, so their agreement is little test.", "DD-PBE0": {"overlap_of_the_atoms'_spins": 1.0, "shells_with_the_same_sign_of_a": "8 of 8", "same_strongest_shell": true, "mean_change_in_the_largest_principal_value_percent": 1}, "r²SCAN": {"overlap_of_the_atoms'_spins": 0.98, "shells_with_the_same_sign_of_a": "8 of 8", "same_strongest_shell": true, "mean_change_in_the_largest_principal_value_percent": 12}, "PBEsol": {"overlap_of_the_atoms'_spins": 0.94, "shells_with_the_same_sign_of_a": "8 of 8", "same_strongest_shell": true, "mean_change_in_the_largest_principal_value_percent": 15}}, "host_crystal": {"space_group": "P6_3mc", "primitive_cell_Å": ["3.1071 0.0000 0.0000", "-1.5536 2.6908 0.0000", "0.0000 0.0000 4.9789"], "supercell_matrix": [[-4, 0, 0], [1, -2, 2], [2, 5, 0]], "nearest_image_Å": 12.4}, "run_times": ["a rough start in PBEsol or PBEsol+U, an HSE06 relaxation, and the couplings in HSE06 and then in the three other methods, and in PBEsol on a mesh, in VASP (159 atoms): 3,078 s on 16 vCPUs (AMD EPYC)."]}